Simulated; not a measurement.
{"formula": "GdIn3S6", "space_group": "P2_1/m", "property": "orbital make-up of the electronic states", "method": {"name": "r²SCAN, with Löwdin's projections of the states", "program": "our DFT code", "known_error": "In our tests on 61 crystals, our DFT code and VASP agreed within 0.05 eV on a centre and 1 point on a share nine times in ten, but another choice of orbitals often changes a share by 10 to 60% of itself, and typically moves a centre by 0.1 eV, or by 0.3 for an early metal's d and 0.7 for a metal's p."}, "notes": ["Our DFT code projects the states on free atoms' orbitals, made orthogonal by Löwdin's method, and our own script averages over energy, so counts and shares are approximate.", "A shell's centre is the mean energy of the middle 80% of its filled states, over all its element's atoms, and its marks are the means around their 10% and 90% points. Its count includes its share of the bonds, so a formally empty shell has one too.", "r²SCAN puts Gd's filled 4f states about 3 eV too high, and its empty ones too low.", "Energies are from the valence-band top, and states are counted down to −12 eV, or −17 for Gd 5d, In 5s, In 5p and S 3p. A shell may have gaps between its marks, so its centre is a mean and needn't be a level. Weight in a distant band can pull a mark far out, and the centre too.", "The shares of the highest filled and the lowest empty state are means over any states that are degenerate with them. Those within 0.3 eV can differ, since a flatter band nearby can outweigh that state.", "The rest of the states lies in shells that aren't named, such as most elements' outer s, or in no orbital, as between the atoms. Most metals' empty p shells aren't projected on, so their neighbours' counts and shares take in part of that weight.", "The d shell of Gd is wide enough to take in part of the neighbours' states, so its weight in the filled states can be too high.", "These states are calculated without spin–orbit coupling, which would split Gd 4f and In 5p.", "The remaining notes are on the crystal's structure and ground state.", "The gap in r²SCAN is typically 20 to 30% too narrow, by our tests.", "r²SCAN can choose the wrong magnetic order, or give one to a crystal that really has none."], "caution": "The crystal's structure or ground state is in some doubt; see the notes after the results.", "values": {"filled_shells": {"Gd 5d": {"electrons_per_atom": 1.8, "centre_eV": null, "lower_mark_eV": null, "upper_mark_eV": -0.9}, "Gd 4f": {"electrons_per_atom": 7.1, "centre_eV": -4.56, "lower_mark_eV": -4.6, "upper_mark_eV": -4.5}, "In 5s": {"electrons_per_atom": 0.9, "centre_eV": -6.05, "lower_mark_eV": -12.7, "upper_mark_eV": -3.4}, "In 5p": {"electrons_per_atom": 1.5, "centre_eV": null, "lower_mark_eV": null, "upper_mark_eV": -1.8}, "S 3p": {"electrons_per_atom": 4.7, "centre_eV": -2.32, "lower_mark_eV": -5.0, "upper_mark_eV": -0.7}}, "shares_within_0.3_eV_of_the_valence_band_top_percent": {"S 3p": 92, "Gd 5d": 2, "In 5p": 2, "In 5s": 1, "Gd 4f": 1, "the rest": 3}, "shares_within_0.3_eV_of_the_conduction_band_bottom_percent": {"In 5s": 37, "S 3p": 23, "Gd 5d": 22, "In 5p": 3, "Gd 4f": 1, "the rest": 14}, "shares_of_the_highest_filled_state_percent": {"S 3p": 94, "Gd 5d": 2, "In 5p": 2, "In 5s": 1, "the rest": 2}, "shares_of_the_lowest_empty_state_percent": {"In 5s": 48, "S 3p": 15, "In 5p": 4, "Gd 5d": 1, "the rest": 32}, "other_spins_edge_below_the_valence_band_top_eV": 0.04, "other_spins_edge_above_the_conduction_band_bottom_eV": 0.02, "top_and_bottom_have_opposite_spins": false}, "structure": {"cell": {"a": 10.883, "b": 3.865, "c": 11.242, "beta": 112.14}, "sites": [["Gd", "2e", 0.2035, 0.25, 0.0524], ["In", "2e", 0.3339, 0.25, 0.4402], ["In", "2e", 0.597, 0.25, 0.1694], ["In", "2e", 0.9823, 0.25, 0.7044], ["S", "2e", 0.1046, 0.25, 0.4514], ["S", "2e", 0.2397, 0.25, 0.7967], ["S", "2e", 0.5612, 0.25, 0.3958], ["S", "2e", 0.5877, 0.25, 0.9275], ["S", "2e", 0.7598, 0.25, 0.7425], ["S", "2e", 0.9631, 0.25, 0.102]], "relaxed_in": "r²SCAN", "starting_structure": "a calculated one from the Open Quantum Materials Database"}, "ground_state": {"method": "r²SCAN", "program": "our DFT code", "energy_above_hull_meV_per_atom": 28, "magnetic_order": "ferromagnetic", "kind_of_order_is_decided_in_this_method": false}, "notes_on_the_results": {"notes": ["Part of Gd 5d lies far down, among the s bands, which pull its lower mark down to −11.9 eV, and can pull its centre too, which comes out at −3.66 eV, so neither is given as a value.", "Part of In 5p lies far down, among the s bands, which pull its lower mark down to −12.8 eV, and can pull its centre too, which comes out at −6.08 eV, so neither is given as a value.", "The remaining notes are on the crystal's structure and ground state.", "The magnetic order is undecided, since the lowest states are too close to rank with confidence."]}, "run_times": {"this_property": ["Our DFT code, r²SCAN single point with density of states (20 atoms, 63 k-points, 504-point k-mesh for the density of states, spin-polarised): 4.3 min on 16 vCPUs (Intel Xeon)."]}}